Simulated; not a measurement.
{"formula": "LaPd2Sb2", "space_group": "I4/mmm", "property": "Mössbauer parameters", "of": {"nucleus": "121Sb"}, "method": {"name": "r²SCAN", "program": "dft", "known_error": "In our tests its isomer shifts missed 16 measured ones by 0.5 mm/s on average, and its quadrupole couplings missed 83 measured ones of various elements, three of them Sb's, by 10% in the median."}, "notes": ["The parameters are for atoms at rest. Velocities are for the γ ray of 37.13 keV. The coupling is eQVzz, for the ground level's tabulated quadrupole moment Q of −543 mb (Stone, IAEA, INDC(NDS)-0833, 2021).", "The isomer shift is against InSb, from the density at the nucleus by a straight line that is fitted to the measured shifts of 16 sites. In our tests that line put InSb itself at +0.47 mm/s, and not at zero. How well it ranks similar crystals hasn't been tested.", "Spin–orbit coupling is left out, which can move the gradients at and beside Sb. In our tests it moved some heavy elements' by next to nothing, and Bi's in Bi₂Se₃ by over half."], "caution": "The crystal's structure or ground state is in some doubt; see the notes after the results.", "values": {"sites": {"Sb": {"isomer_shift_mm_per_s": 1.29, "quadrupole_coupling_mm_per_s": -9.25, "Vzz_1e21_V_per_m2": 21.1, "asymmetry": 0, "Vzz_axis": "along c (towards a neighbouring Sb)"}}}, "structure": {"cell": {"a": 4.557, "c": 11.125}, "sites": [["La", "2a", 0, 0, 0], ["Pd", "4d", 0, 0.5, 0.25], ["Sb", "4e", 0, 0, 0.3724]], "relaxed_in": "r²SCAN", "starting_structure": "a calculated one from the Alexandria database"}, "ground_state": {"method": "r²SCAN", "program": "dft", "energy_above_hull_meV_per_atom": 39, "magnetic_order": "none"}, "notes_on_the_results": {"notes": ["By Löwdin's projections, Sb's valence shell holds 1.55 s and 3.53 p electrons, of which the p orbital along the axis of Vzz holds 1.00 electrons, and the two across it 1.26 each on average. These counts move charge from anions to cations, so they compare only between sites with like neighbours, and to about 0.03 electron. In our tests such counts followed large changes of a gradient, but not always those of about 10%. In a few test crystals an s electron was worth about −19 mm/s of shift, and a p electron +1.", "The remaining notes are on the crystal's structure and ground state.", "The crystal lies 39 meV per atom above another structure of this formula, one from the Materials Project in space group P4/nmm."]}, "run_times": {"this_property": ["r²SCAN single point with electric field gradients (5 atoms, 3,888 k-points): 8 s on 16 vCPUs (AMD EPYC).", "r²SCAN single point with electric field gradients (5 atoms, 1,600 k-points): 17 s on 4 vCPUs (Intel Xeon).", "r²SCAN single point (5 atoms, 864 k-points): 28 s on 4 vCPUs (Intel Xeon).", "Together these used 5.1 vCPU-minutes."]}}